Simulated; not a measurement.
{"formula": "VO", "space_group": "Pmmn", "property": "dielectric response", "method": {"name": "r²SCAN+U (U = 1 eV on V) finite displacements for the vibrations and the Born charges, by forces and Berry phases, and HSE06 perturbation theory for the electronic permittivity, at 0 K, in its magnetic order", "program": "dft", "known_error": "In our tests of this method on magnetic insulators in which HSE06 gave a value, most of them with a U, the electronic permittivity was typically 5% from the measured one (12 crystals, whose mean errors reached 10%), and the static one typically 7% (15, many measured at room temperature, whose mean errors reached 21%)."}, "notes": ["Perturbation theory here doesn't take r²SCAN with spin, so the electronic permittivity is HSE06's, on the same structure.", "The indices and the reflectance, at normal incidence, hold well below the gap and above the vibrations, and the polarisability is by Clausius and Mossotti's relation. A single permittivity is a mean over directions, and the single index and the reflectance follow from the mean electronic permittivity. The principal indices are listed lowest first, and the birefringence is their spread.", "Tensors have x along a and y in the plane of a and b, and a Born tensor is that of the atom at its site's listed position, with a row for each direction of the field.", "The listed frequencies are harmonic, at Γ and transverse, with each degenerate set given once. Stability away from Γ wasn't calculated.", "The remaining notes are on the crystal's structure and ground state.", "A non-collinear magnetic order, of which none was calculated, may be lower.", "In our tests on oxides, the gap in r²SCAN with a U missed measured ones by 0.5 eV on average, and was about as often too wide as too narrow.", "r²SCAN+U can choose the wrong magnetic order, or give one to a crystal that really has none."], "caution": "The crystal's structure or ground state is in some doubt; see the notes after the results.", "structure": {"origin_choice": 2, "cell": {"a": 3.149, "b": 4.299, "c": 2.958}, "sites": [["V", "2a", 0.25, 0.25, 0.2146], ["O", "2b", 0.25, 0.75, 0.2818]], "relaxed_in": "r²SCAN+U (U = 1 eV on V)", "starting_structure": "a calculated one from the Materials Project"}, "values": {"static_permittivity": 10.3, "electronic_permittivity": 5.51, "ionic_permittivity": 4.76, "refractive_index": 2.35, "principal_refractive_indices": [2.283, 2.364, 2.395], "birefringence": 0.112, "reflectance_below_the_gap": 0.162, "electronic_polarisability_Å3_per_formula_unit": 2.87, "static_permittivity_tensor": [[9.85, 0, 0], [0, 9.85, 0], [0, 0, 11.1]], "electronic_permittivity_tensor": [[5.21, 0, 0], [0, 5.59, 0], [0, 0, 5.74]], "born_charges_e": [{"site": "V", "mean": 2.13, "tensor": [[2.22, 0, 0], [0, 2.06, 0], [0, 0, 2.12]]}, {"site": "O", "mean": -2.13, "tensor": [[-2.22, 0, 0], [0, -2.06, 0], [0, 0, -2.12]]}], "infrared_active_frequencies_cm-1": [411, 449, 462], "permittivity_that_each_adds": [1.8, 1.42, 1.55], "other_optical_frequencies_cm-1": [197, 211, 272, 412, 453, 472], "highest_polar_longitudinal_frequency_cm-1": 636}, "ground_state": {"method": "r²SCAN+U", "program": "dft", "energy_above_hull_meV_per_atom": 0, "magnetic_order": "antiferromagnetic"}, "notes_on_the_results": {"notes": ["Of the 4.76 that the ions add to the mean permittivity, 1.80 comes from the vibration at 411 cm⁻¹ (kinetic energy 76% O and 24% V), 1.55 from that at 462 cm⁻¹ (76% O and 24% V) and 1.42 from that at 449 cm⁻¹ (76% O and 24% V). The polar vibrations' mean frequency, weighted by what each adds and taken over inverse squares, is 437 cm⁻¹.", "The lowest optical vibration's kinetic energy is 82% V and 18% O, and the highest one's 82% O and 18% V.", "The structure's symmetry forbids piezoelectricity.", "For comparison, the crystal was relaxed again and calculated wholly in PBEsol, with a U of 2.4 eV on V. Its volume there is 1.6% smaller. That gives a mean electronic permittivity of 6.65 and a static one of 11.9, with the lowest vibration at 191 cm⁻¹. That relaxation, and any run in PBEsol with phonons or Berry phases, count in this record's times, but not in its values.", "The remaining notes are on the crystal's structure and ground state.", "The crystal's relaxation began in space group C2/m with 4 atoms in the primitive cell, and ended within 0.03 Å of the higher symmetry of space group Pmmn.", "The lowest calculated mixture of competing phases rests on the fitted energy of V, with which that metal's compounds are usually off by 0.1 eV for each of its atoms, and seldom by over 0.3. Alloys and other metal-rich compounds of V are left out in r²SCAN+U, and one of them might lower the mixture."]}, "run_times": {"this_property": ["r²SCAN+U finite-difference Γ-point phonons with their ground state (8 atoms, 200 k-points, spin-polarised): 1.9 min on 16 vCPUs (AMD EPYC).", "r²SCAN+U single point with Berry-phase polarisation, 5 runs (8 atoms, 315 k-points, spin-polarised): 35 to 71 s each on 4 vCPUs (AMD EPYC), summing to 4.9 min.", "r²SCAN+U single point with Berry-phase polarisation, 2 runs (8 atoms, 315 k-points, spin-polarised): 32 to 39 s each on 16 vCPUs (AMD EPYC).", "HSE06 single point (8 atoms, 48 k-points, spin-polarised): 8 s on 16 vCPUs (AMD EPYC).", "HSE06 DFPT permittivity and Born charges with their ground state (8 atoms, 48 k-points, 192-point k-mesh for the field's response in a reduced basis, 576-point k-mesh for the sum of the electric susceptibility, 24-point k-mesh for the exact exchange in that response, spin-polarised): 14 min on 16 vCPUs (AMD EPYC).", "PBEsol+U single point, 3 runs (spin-polarised): from 9 s (16 atoms, 60 k-points) to 18 s (16 atoms, 288 k-points) on 4 vCPUs (AMD EPYC), summing to 36 s.", "PBEsol+U relaxation (16 atoms, 60 k-points, spin-polarised, 8 steps): 18 s on 4 vCPUs (AMD EPYC).", "PBEsol+U single point with band energies, 3 runs (8 atoms, 490 k-points, spin-polarised): from 7 s (bands at 7 k-points) to 24 s (bands at 151 k-points) on 4 vCPUs (AMD EPYC), summing to 39 s.", "PBEsol+U DFPT Γ-point phonons, permittivity and Born charges with their ground state (8 atoms, 200 k-points, 800-point k-mesh for the field's response in a reduced basis, 1,120-point k-mesh for the sum of the electric susceptibility, spin-polarised): 2.9 min on 16 vCPUs (AMD EPYC).", "Together these used 5.8 vCPU-hours."]}}